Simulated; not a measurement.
{"title": "Infrared bands before and after a step. Dissociative adsorption, on bare monoclinic HfO₂(-111): SiCl₄ dissociates at its bond to Cl", "sort": "dissociative adsorption", "process": "Steps of this sort occur in chemical vapour and atomic layer deposition. These molecules and this surface are one of many combinations that were calculated for comparison, and need not be a working process.", "equation": "SiCl₄ → SiCl₃* + Cl*", "notation": "A star marks what is bound to the surface.", "surface": "bare monoclinic HfO₂(-111)", "molecules": ["SiCl₄, silicon tetrachloride"], "series": [{"series": "on several surfaces: SiCl₄ dissociates at its bond to Cl", "what_changes": "the surface", "here": "bare monoclinic HfO₂(-111)"}, {"series": "on bare monoclinic HfO₂(-111): MCl₄ dissociates at its bond to Cl", "what_changes": "the central atom M", "here": "Si"}, {"series": "on bare monoclinic HfO₂(-111): SiL₄ dissociates at its bond to L", "what_changes": "the ligand L", "here": "Cl"}, {"series": "on bare monoclinic HfO₂(-111): a precursor of Si dissociates at its bond to Cl", "what_changes": "the rest of the precursor", "here": "SiCl₄"}], "method": {"structures": "The slab was cut from the bulk crystal, with 3 trilayers, of which the lowest is held. Its back is bare and relaxed. The cell has r²SCAN+rVV10's own lattice constants. A learned potential (or in a few steps a rule) proposed the step's product, and r²SCAN+rVV10 in our DFT code relaxed it and the surface before the step. Lower forms may exist. The periodic cell is 11.87 by 12.09 Å at 114°, with about 10 Å of vacuum along z. For this record each method relaxed all but the 36 held atoms again, in that same cell, by our quasi-Newton optimiser on VASP's forces, to 0.015 eV/Å unless a doubt says otherwise.", "dft": "Plane-wave PAW DFT in VASP 6.6.1, with a cutoff of 520 eV, the Γ point alone, Gaussian smearing of 0.01 eV, a dipole correction, and no spin unless a note says so. A value is r²SCAN+rVV10's unless it names another method.", "vibrations": "Each method's force constants are from central differences of its forces, at ±0.03 Å, or ±0.015 Å for an H on C, N, O, F or another H. Only the atoms whose positions are listed move: the added and the reacting groups, some other groups whose bond to H the step stretches, shortens or turns, and some of the atoms that hold them. The others are held in place, and atoms that a translation of the slab relates share their constants.", "bands": "A band gathers nearby modes with one assignment, and gives their summed intensity and their mean wavenumber, weighted by the intensities of r²SCAN+rVV10's modes. Another method's modes, and those with every moving H replaced by D, are matched by overlap, and left out where that is poor. Modes under 300 cm⁻¹ aren't given, nor the slab's own, nor most that are dark because like groups move out of phase. A band's coupling is the kinetic energy that the held neighbours would have as free masses, as a share of its own. It's stated from 4%, where the band is less sure, and the band is left out from 8%, or from 30% for a ligand's own motion. Some that are given still lie among the slab's own phonons, and would mix with them.", "assignments": "Our code makes the assignments, by each bond's share of the potential energy and the bends' kinetic energies. Shares are rough for bends, and for bonds in a ring or a bridge, so a name with a share under half is unsure too. “On” lists a group's bonded neighbours, and a dash says nothing of a bond's order. Symmetric and antisymmetric compare a bridge's bonds to like atoms, and otherwise the like bonds of the atom that is named first. A skeletal bend changes the directions of the named atom's bonds to heavy atoms. Its share is scaled down above 1100 cm⁻¹, where such motion is mostly recoil. A force constant is the Cartesian one between the bond's two atoms, along the bond, and not a valence one.", "intensities": "An intensity is the usual double-harmonic one, per mole of cells, for only the named directions of the field. The normal one is from the slope of the whole cell's dipole, so it includes the slab's screening, and is that for a field in the vacuum. The in-plane one sums both directions, from PBEsol's Born charges by perturbation theory, with no dipole correction. These are rough on so few k-points, and what their sum misses zero by is taken off the slab's own heavy atoms."}, "known_errors": ["Against 27 measured bands of groups on oxides and nitrides, mostly as powders or films, r²SCAN+rVV10's wavenumbers (with anharmonicity for stretches of H, and otherwise harmonic) are a median 1.5% off, or 27 cm⁻¹, with 11 too high. 25 are within 6%, and the worst is 9% off. Of 24 differences of 20 cm⁻¹ or more between like bands, 19 have the right sign, and their median error is 60%. 2 more measured bands couldn't be matched with a calculated one. 1 hadn't finished, and couldn't turn the verdict. That missed our marks, which were a median of 2.5%, nine in ten within 6%, four signs in five, and differences to 50%.", "Intensities weren't checked on surfaces. In 21 measured bands of 8 small gases, r²SCAN+rVV10's are a median 18% off, and lie between 0.7 and 1.6 times the measured ones, which are themselves unsure by 10 to 20%.", "On 10 structures, letting one more shell of atoms move moved the bands above 1200 cm⁻¹ by a median of under 0.1% (at most 0.9%), and moved or split the lower ones by a median 0.7% (at most 7.4%). The former's intensities of over 10 km/mol changed by a median of under 1% (at most 87%).", "On 10 structures, a cutoff of 800 eV with finer grids (or on a metal a finer k-mesh and semicore shells) moved the bands above 1200 cm⁻¹ by a median 0.4% (at most 0.9%), and moved or split the lower ones by a median 0.2% (at most 2.1%). The former's intensities of over 10 km/mol changed by a median 3% (at most 25%).", "Wavenumbers are unscaled, and are for this one structure at rest, with its periodic images moving in phase. Overtones, Fermi resonances, line widths, temperature, other conformers and sites, and coupling to groups that are held are all left out."], "after_the_step": {"moving_atoms": "Hf₄SiOCl₄", "modes_given": "4 of 30", "bands": [{"assignment": "Si–O stretch of O on two Hf and Si", "at": "O107", "modes": 1, "harmonic_per_cm": {"r²SCAN+rVV10": 971, "rev-vdW-DF2": 933, "PBEsol": 943}, "normal_intensity_km_per_mol": {"r²SCAN+rVV10": 150, "rev-vdW-DF2": 140, "PBEsol": 140}, "in_plane_intensity_km_per_mol": {"PBEsol": 77}, "bond_Å": {"r²SCAN+rVV10": 1.604, "rev-vdW-DF2": 1.618, "PBEsol": 1.615}, "force_constant_eV_per_Å2": 29.4}, {"assignment": "antisymmetric Si–Cl stretch of Cl on Si", "at": "Cl110 Cl112", "modes": 1, "harmonic_per_cm": {"r²SCAN+rVV10": 620, "rev-vdW-DF2": 599, "PBEsol": 609}, "normal_intensity_km_per_mol": {"r²SCAN+rVV10": 8.0, "rev-vdW-DF2": 6.7, "PBEsol": 6.2}, "in_plane_intensity_km_per_mol": {"PBEsol": 320}, "bond_Å": {"r²SCAN+rVV10": 2.024, "rev-vdW-DF2": 2.038, "PBEsol": 2.03}, "force_constant_eV_per_Å2": 15.8}, {"assignment": "symmetric Si–Cl stretch of Cl on Si", "at": "Cl110 Cl112", "share_percent": 56, "mixed_with": "Si–Cl stretch of Cl on Hf and Si (30%)", "modes": 1, "harmonic_per_cm": {"r²SCAN+rVV10": 554, "rev-vdW-DF2": 535, "PBEsol": 547}, "normal_intensity_km_per_mol": {"r²SCAN+rVV10": 22, "rev-vdW-DF2": 20, "PBEsol": 21}, "in_plane_intensity_km_per_mol": {"PBEsol": 220}, "bond_Å": {"r²SCAN+rVV10": 2.024, "rev-vdW-DF2": 2.038, "PBEsol": 2.03}, "force_constant_eV_per_Å2": 15.8}, {"assignment": "Si–Cl stretch of Cl on Hf and Si", "at": "Cl113", "share_percent": 42, "mixed_with": "symmetric Si–Cl stretch of Cl on Si (27%); skeletal bend at Si on three Cl and O (21%)", "modes": 1, "harmonic_per_cm": {"r²SCAN+rVV10": 485, "rev-vdW-DF2": 466, "PBEsol": 474}, "normal_intensity_km_per_mol": {"r²SCAN+rVV10": 0.4, "rev-vdW-DF2": 0.3, "PBEsol": 0.3}, "in_plane_intensity_km_per_mol": {"PBEsol": 41}, "bond_Å": {"r²SCAN+rVV10": 2.084, "rev-vdW-DF2": 2.099, "PBEsol": 2.087}, "force_constant_eV_per_Å2": 11.1}], "strongest_left_out_for_their_coupling": ["skeletal bend at Si on three Cl and O"], "agreement": "rev-vdW-DF2's wavenumbers lie a mean 3.7% below r²SCAN+rVV10's, and it agrees on the order of 3 of 3 pairs of bands 20 to 200 cm⁻¹ apart. PBEsol's wavenumbers lie a mean 2.0% below r²SCAN+rVV10's, and it agrees on the order of 3 of 3 pairs of bands 20 to 200 cm⁻¹ apart.", "positions_Å": "Hf83 2.17 9.07 11.93; Hf90 -3.58 9.41 12.18; Hf93 -1.11 6.90 12.38; Hf97 -0.67 10.88 12.59; O107 0.95 9.82 13.71; Si109 0.81 9.12 15.15; Cl110 0.06 10.46 16.46; Cl111 -3.03 10.55 14.39; Cl112 2.57 8.39 15.83; Cl113 -0.47 7.48 15.19"}, "notes": ["No bands were calculated before the step, where the reacting site has only bare atoms."], "run_times": ["r²SCAN+rVV10 relaxation in VASP, after a rough warm-up in PBEsol (113 atoms): 2,321 s on 32 vCPUs (AMD EPYC).", "r²SCAN+rVV10 force constants and dipole derivatives by finite differences in VASP, after a rough warm-up in PBEsol, 3 runs (113 atoms): 4,580 to 8,908 s each on 32 vCPUs (AMD EPYC).", "rev-vdW-DF2 relaxation in VASP, after a rough warm-up in PBEsol (113 atoms): 1,493 s on 16 vCPUs (AMD EPYC).", "rev-vdW-DF2 force constants and dipole derivatives by finite differences in VASP, after a rough warm-up in PBEsol, 2 runs (113 atoms): 2,916 to 10,674 s each on 16 vCPUs (AMD EPYC).", "PBEsol relaxation in VASP, after a rough warm-up in PBEsol (113 atoms): 1,394 s on 16 vCPUs (AMD EPYC).", "PBEsol force constants and dipole derivatives by finite differences in VASP, after a rough warm-up in PBEsol, 2 runs (113 atoms): 1,932 to 10,765 s each on 16 vCPUs (AMD EPYC).", "PBEsol Born charges by perturbation theory in VASP, after a rough warm-up in PBEsol (113 atoms): 14,617 s on 16 vCPUs (AMD EPYC)."]}